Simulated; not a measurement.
{"material": "amorphous Zr₅₈Hf₄₂ oxide", "nominal_atomic_percent": {"Hf": 14.0, "O": 66.67, "Zr": 19.33}, "how_its_cells_were_made": "The learned potential PET-MAD-S 1.6 cooled 6 melts of about 100 atoms (starting temperature 4200 to 4500 K) at 93 to 290 K/ps, with its pressure corrected to DFT's, to 45% of their starting temperature, and then to 300 K in a few ps. VASP, in r²SCAN+rVV10 without spin, then relaxed each glass's atoms and volume at 0 K. Springs kept the hot anions from pairing. So fast a quench leaves more disorder than a real glass has, and the composition may really crystallise or unmix.", "cell": "Number 3 of 6. One cell's values scatter about the glass's.", "atoms_in_the_cell": {"Hf": 14, "O": 68, "Zr": 20}, "structure": {"method": "A learned potential's quench, last relaxed in r²SCAN+rVV10 by our DFT code.", "cubic_cell_side_angstrom": 10.723, "positions_angstrom": {"Hf": [[9.34, 7.49, 4.55], [4.04, 3.74, 5.2], [2.21, 3.4, 1.99], [3.7, 6.67, 6.82], [0.95, 9.26, 6.58], [1.01, 1.76, 6.96], [0.34, 10.29, 3.84], [4.13, 2.85, 10.14], [3.08, 1.02, 4.11], [10.39, 7.98, 1.1], [9.11, 2.06, 1.8], [9.52, 0.1, 9.69], [1.77, 6.77, 3.96], [4.04, 0.59, 7.25]], "O": [[0.08, 0.39, 5.82], [2.4, 2.24, 8.64], [2.13, 10.16, 4.88], [1.53, 1.06, 2.77], [5.17, 5.19, 6.27], [7.91, 3.64, 8.58], [4.87, 7.76, 5.36], [1.94, 7.44, 6.11], [2.43, 4.1, 10.49], [7.55, 0.56, 9.21], [3.68, 10.42, 2.63], [7.4, 7.65, 5.2], [2.21, 5.39, 2.4], [4.9, 4.93, 3.61], [5.72, 1.99, 0.68], [0.01, 6.84, 2.74], [7.59, 8.47, 7.74], [4.98, 1.19, 9.05], [3.86, 9.92, 10.66], [9.26, 8.75, 10.28], [6.24, 8.46, 10.47], [9.99, 7.51, 6.47], [4.87, 2.24, 3.84], [2.64, 1.81, 0.59], [2.76, 7.55, 8.52], [3.76, 6.64, 0.02], [5.83, 7.34, 2.65], [0.16, 6.38, 8.41], [9.39, 2.27, 10.51], [2.85, 2.02, 6.01], [5.28, 6.84, 8.2], [2.58, 3.11, 3.86], [8.12, 3.82, 1.5], [0.51, 0.42, 0.04], [7.33, 1.59, 3.0], [6.06, 9.9, 1.94], [9.16, 9.48, 4.34], [0.03, 3.57, 6.53], [5.26, 2.45, 6.51], [0.2, 3.41, 1.5], [10.33, 9.53, 8.16], [4.64, 9.37, 7.75], [6.42, 0.31, 6.86], [2.15, 10.58, 7.49], [8.17, 0.25, 0.84], [6.92, 3.76, 4.38], [6.62, 10.02, 4.44], [10.53, 1.49, 8.5], [9.21, 6.05, 0.83], [4.21, 3.82, 1.42], [9.57, 3.23, 3.67], [7.97, 2.14, 6.23], [2.46, 5.16, 7.72], [0.86, 9.32, 2.0], [3.32, 7.65, 3.05], [10.64, 5.58, 4.75], [7.8, 5.29, 6.37], [5.4, 3.84, 8.93], [7.89, 6.16, 9.4], [8.45, 8.24, 2.12], [1.08, 7.29, 0.05], [8.28, 5.84, 3.62], [6.18, 5.39, 1.15], [0.07, 4.32, 9.65], [4.53, 0.05, 5.28], [2.73, 5.38, 5.23], [9.7, 0.53, 2.8], [0.55, 8.38, 4.51]], "Zr": [[6.39, 1.38, 4.99], [8.92, 4.35, 10.2], [6.76, 2.02, 8.05], [6.16, 0.06, 0.1], [9.82, 4.99, 2.62], [4.35, 8.26, 9.54], [6.29, 9.04, 6.42], [8.83, 3.73, 5.46], [7.22, 7.11, 0.88], [6.11, 3.4, 2.34], [4.87, 9.03, 3.47], [1.88, 5.91, 9.63], [4.23, 6.03, 1.88], [0.73, 5.57, 6.67], [2.26, 10.57, 1.1], [6.55, 5.29, 8.04], [9.26, 7.76, 8.42], [7.94, 10.14, 2.82], [0.89, 2.47, 10.04], [6.45, 5.94, 4.67]]}}, "density": {"method": "The volume that VASP's r²SCAN+rVV10 gave after the learned potential's quench.", "known_error": "It was 4% from the measured density (root mean square) in 45 oxide glasses and dense films.", "g_per_cm3": 7.29}, "thermal_conductivity": {"method": "Calculated by the harmonic theory of Allen and Feldman, in r²SCAN+rVV10 without spin, by our plane-wave PAW DFT code. That relaxed the cell's atoms again at its volume, to 0.003 eV/Å, and found its force constants by perturbation theory, at 500 eV and Γ. They were interpolated to 4×4×4 wavevectors, with the long-ranged forces of the Born charges. A mode's diffusivity sums its couplings to the others by the heat flux, and we gave that sum's delta function a Gaussian's standard deviation of 1.1 meV, which is four spacings of the lower half of the modes. The modes have Bose–Einstein statistics, and the structure is frozen at every temperature. Anharmonicity, the long free paths of sound waves, any electrons' heat and a film's interfaces are left out.", "known_error": "It usually reads low, and it failed its check on films. For about 55 bulk oxide glasses at room temperature, it gave a median 0.8 of the measured value, and 0.65 to 1.1 for eight in ten. About a quarter of those were measured as diffusivities, which we multiplied by our own heat capacities. For 19 oxide and nitride films the median was 0.8 too, but that range was 0.5 to 1.6, and it predicted the changes between one laboratory's films no better than assuming none. In–Zn and In–Ga–Zn oxides read 0.45 to 0.75, and no oxide of Hf or Zr could be checked. Other temperatures are nearly unchecked, and the cold values can be much lower still, as Si₃N₄'s was at 100 K.", "at_300_k_w_per_m_k": 0.96, "along_x_y_and_z_at_300_k_w_per_m_k": [0.955, 0.955, 0.971], "by_temperature_w_per_m_k": {"100 K": 0.447, "150 K": 0.641, "200 K": 0.785, "250 K": 0.888, "300 K": 0.96, "400 K": 1.05, "500 K": 1.1, "600 K": 1.13}}, "dielectric_response": {"method": "Perturbation theory in r²SCAN+rVV10 by our DFT code, on a shifted 2×2×2 mesh, with the ions' part from the harmonic modes at Γ. One soft mode can dominate that part in a cell.", "known_error": "These weren't themselves checked against measurements. In 356 oxide cells both constants were a median 2% above those of a method in VASP, whose static constant erred by about 25% against measured oxides. That one was 1.6 to 1.8 times too high for five of nine films with much La or Zr, and only 0.4 to 0.6 of the four highest measured constants, those of Nb₂O₅, SrTa₂O₆, LaLuO₃ and a bismuth borate.", "electronic_dielectric_constant": 4.72, "static_dielectric_constant": 25.1, "mean_born_charges_e": {"Hf": 5.1, "O": -2.57, "Zr": 5.15}}, "notes_on_the_results": {"remarks": ["1 of the 6 melts showed Bragg peaks at first, and ended amorphous only when cooled again, faster."]}, "run_times": ["r²SCAN+rVV10 relaxation, perturbation theory with a field and Allen–Feldman sums in our DFT code (102 atoms): 736 s on 16 vCPUs (AMD EPYC)."]}